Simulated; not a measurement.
{"formula": "Na3Sc2SbS6", "space_group": "C2/m", "property": "refractive index and optical absorption", "method": {"name": "r²SCAN by independent particles, moved to HSE06's gap, without excitons, local fields, phonons or spin–orbit coupling", "program": "dft", "known_error": "In our tests on 54 crystals with direct gaps over 1.2 eV, it missed the refractive index measured below the gap by 3% on average, while Abbe numbers were about a quarter too high, and absorption near the edge was often only half the measured."}, "notes": ["If p, d or f levels of Sb form a band edge, spin–orbit coupling mixes them, which can brighten a weak or forbidden transition, though not one that parity forbids, and can shrink the spread between polarisations.", "The onsets share the error of HSE06's gap. In our tests on 150 semiconductors to which it gave 1 to 4 eV, HSE06 missed the measured gap by 0.3 eV on average, and was up to about 1 eV too narrow in ionic ones.", "Coordinates of k are in the reciprocal axes of the conventional cell.", "The remaining notes are on the crystal's structure and ground state.", "The gap in r²SCAN is typically 20 to 30% too narrow, by our tests."], "structure": {"cell": {"a": 6.656, "b": 11.535, "c": 6.934, "beta": 108.74}, "sites": [["Na", "2a", 0, 0, 0], ["Na", "4g", 0, 0.3371, 0], ["Sc", "4h", 0, 0.1672, 0.5], ["Sb", "2d", 0, 0.5, 0.5], ["S", "4i", 0.2272, 0, 0.7201], ["S", "8j", 0.2467, 0.3269, 0.7202]], "relaxed_in": "r²SCAN", "starting_structure": "a calculated one from the Alexandria database"}, "values": {"refractive_index_at_long_wavelengths": 2.55, "electronic_permittivity": 6.5, "refractive_index_at_589_nm": 2.78, "refractive_index_at_589_nm_by_polarisation": {"perpendicular to the ab plane": 2.5, "along a": 2.91, "along b": 2.92}, "birefringence_at_long_wavelengths": 0.281, "birefringence_at_589_nm": 0.417, "abbe_number": 7.2, "onset_of_direct_absorption_at_1_per_μm_eV": 2.93, "onset_above_band_gap_eV": 0.37, "onset_of_direct_absorption_at_10_per_μm_eV": 3.03, "direct_absorption_at_589_nm_per_μm": 0, "efficiency_of_an_ideal_solar_cell_0.5_μm_thick_by_direct_absorption_percent": 4.6}, "ground_state": {"method": "r²SCAN", "program": "dft", "energy_above_hull_meV_per_atom": 21, "magnetic_order": "none"}, "notes_on_the_results": {"notes": ["Every transition is moved up by 0.63 eV, which makes the least direct gap 2.92 eV, as in HSE06. The band gap in HSE06 is 2.57 eV, and without phonons nothing is absorbed between the two.", "The transition across r²SCAN's least direct gap, at a point near k = (0, 0.6, 0), is weak: its Kane energy 2|p|²/m is 0.52 eV, as a mean over polarisations. The first transition at that point whose mean Kane energy is 1 eV or more lies 0.40 eV higher.", "Some polarisation reaches 1 per μm at 2.92 eV, and at 3.05 eV all of them do, a spread of 0.14 eV. The first polarisation lies along b and the last nearly perpendicular to the ab plane, 90° apart.", "Up to 10 eV, the mean ε₂, smoothed by 0.1 eV, has peaks of 6.4 at 3.2 eV, 10 at 4.3 eV, 12 at 5.3 eV and 13 at 6.0 eV.", "Sunlight (AM1.5G) offers 5.4 mA/cm² above the band gap of 2.57 eV, of which a film 500 nm thick on a mirror, with no reflection at its front, absorbs 2.2 by direct transitions. With only the radiative loss of a perfect absorber with that gap, a film's efficiency would be 4.6%. With so indirect a gap a real film also absorbs with a phonon's help, as silicon does, and could be far more efficient."]}, "run_times": {"this_property": ["HSE06 single point with band energies (12 atoms, 36 k-points, bands at 6 k-points): 26 s on 16 vCPUs (Intel Xeon).", "r²SCAN single point with independent-particle optics (12 atoms, 80 k-points, 109 bands, k·p interpolation between the k-points): 72 s on 4 vCPUs (Intel Xeon).", "r²SCAN single point with independent-particle optics (12 atoms, 80 k-points, 1 k-point for the optics, 30 empty bands): 39 s on 4 vCPUs (Intel Xeon).", "Together these used 14 vCPU-minutes."]}}